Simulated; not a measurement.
{"material": "amorphous Si₀.₅Y₀.₅O₁.₅N₀.₁₇ on GaN", "family": "amorphous insulators on GaN and silicon carbide", "design": {"channel": "GaN", "host": "Si", "guest": "Y", "share": 0.5, "nitrogen": 0.1}, "what": "one periodic stack of amorphous Si₀.₅Y₀.₅O₁.₅N₀.₁₇ and GaN(0001), with two interfaces", "formula": "Ga120Y22H18N128O74Si22", "method": "Quenched from the melt with the learned potential PET-MAD, and partly relaxed in r²SCAN with the channel's inner planes held. The barriers use this stack's line-up, HSE06 edges for the channel, and dielectric-dependent PBE0 edges for the vibrating glass. The channel is two mirrored halves, whose backs are capped with hydrogen and face each other across a gap.", "check_against_measurements": {"summary": "Barriers for holes were compared with 18 photoemission values from three groups, mostly of simple oxides on GaN. A change of insulator within one group's values was 0.63 eV off, against 1.03 eV for predicting no change, but among the metal oxides alone it was hardly better than predicting no change. Barriers for electrons failed the same check (1.6 eV off, no better than no change), and oxynitrides, the interface's own dipole and the other properties are unchecked.", "properties": {"barrier for holes": {"bar": "missed, with an error in a change of 0.63 eV, where 0.5 was allowed and predicting no change gives 1.03", "least_change_taken_as_resolved": "0.65 eV"}}, "failed": {"barrier for electrons": "an error in a change of 1.63 eV, against a bar of 0.50 and 1.60 for predicting no change"}}, "known_limit": "Against 12 measured cases on GaN and SiC, ten of this method's conduction edges were within about 0.8 eV, as often high as low. MgO's was about 3 eV too low, and that of an oxide of Al and Ti 1.5 eV too high. So a change in the barrier for electrons between insulators was no better than predicting none.", "caveats": ["By our own rule, a cell is partly crystallised if its cations' strongest Bragg peak is over half a perfect crystal's. Glassy ones have 0.15 to 0.4 of it, and some lie between.", "The hybrid's gaps of these glasses can miss those of real films by about 2 eV either way. Silica's is 9.9 eV against a measured 8.9 (Afanas'ev and Stesmans, 2000), and MgO's barriers on GaN are 2.3 eV for holes and 0.1 for electrons, against a measured 1.2 and 2.8 (Supardan and colleagues, 2019)."], "against_photoemission": "This very pair wasn't compared. In the check's SiO₂ on GaN, the barrier for holes is within 0.1 eV of the median of 2 series of measurements (whose values span 1.2 eV). Nitrogen moves the valence edge, and this design may miss by another amount.", "quench_ps": 14.1, "partly_crystallised": false, "strongest_bragg_peak_of_the_cations": 0.221, "barriers_ev": {"electrons": 3.403, "holes": -0.053}, "r2scan_gap_at_one_k_point_ev": 1.111, "largest_force_left_ev_angstrom": 0.036, "structure_from_learned_potential": {"lattice_angstrom": [[9.567, 5.524, 0.0], [-9.567, 5.524, 0.0], [0.0, 0.0, 47.053]], "sites_fractional": [["Ga", 0.0021, 0.4998, 0.5933], ["Ga", 0.169, 0.8344, 0.597], ["Ga", 0.0009, 0.0041, 0.5954], ["Ga", 0.1677, 0.3332, 0.5965], ["Ga", 0.333, 0.6634, 0.5943], ["Ga", 0.3354, 0.1643, 0.597], ["Ga", 0.5042, 0.4989, 0.5985], ["Ga", 0.6719, 0.834, 0.5958], ["Ga", 0.4983, 0.9997, 0.5957], ["Ga", 0.6711, 0.3367, 0.5972], ["Ga", 0.834, 0.6674, 0.5955], ["Ga", 0.8341, 0.1679, 0.5943], ["N", 0.1701, 0.6706, 0.5819], ["N", 0.3333, 1.0, 0.5821], ["N", 0.1713, 0.1685, 0.5833], ["N", 0.3375, 0.4969, 0.5833], ["N", 0.5012, 0.8331, 0.5835], ["N", 0.5006, 0.3317, 0.5838], ["N", 0.6656, 0.6639, 0.5826], ["N", 0.8342, 0.0006, 0.5814], ["N", 0.6654, 0.1674, 0.5835], ["N", 0.8361, 0.502, 0.582], ["N", 0.0016, 0.8355, 0.5839], ["N", 0.0034, 0.3336, 0.5811], ["Ga", 0.1673, 0.6679, 0.5406], ["Ga", 0.3331, 0.0001, 0.5409], ["Ga", 0.1678, 0.1673, 0.5412], ["Ga", 0.3343, 0.4989, 0.5412], ["Ga", 0.5005, 0.8335, 0.5412], ["Ga", 0.4999, 0.3332, 0.5417], ["Ga", 0.6659, 0.6657, 0.5411], ["Ga", 0.8334, 0.9998, 0.5405], ["Ga", 0.6664, 0.1672, 0.5412], ["Ga", 0.8333, 0.5001, 0.5407], ["Ga", 0.0004, 0.8336, 0.5414], ["Ga", 0.0009, 0.3333, 0.5402], ["N", 0.0, 0.5, 0.5275], ["N", 0.1667, 0.8333, 0.5275], ["N", 0.0, 0.0, 0.5275], ["N", 0.1667, 0.3333, 0.5275], ["N", 0.3333, 0.6667, 0.5275], ["N", 0.3333, 0.1667, 0.5275], ["N", 0.5, 0.5, 0.5275], ["N", 0.6667, 0.8333, 0.5275], ["N", 0.5, 0.0, 0.5275], ["N", 0.6667, 0.3333, 0.5275], ["N", 0.8333, 0.6667, 0.5275], ["N", 0.8333, 0.1667, 0.5275], ["Ga", 0.0, 0.5, 0.4859], ["Ga", 0.1667, 0.8333, 0.4859], ["Ga", 0.0, 0.0, 0.4859], ["Ga", 0.1667, 0.3333, 0.4859], ["Ga", 0.3333, 0.6667, 0.4859], ["Ga", 0.3333, 0.1667, 0.4859], ["Ga", 0.5, 0.5, 0.4859], ["Ga", 0.6667, 0.8333, 0.4859], ["Ga", 0.5, 0.0, 0.4859], ["Ga", 0.6667, 0.3333, 0.4859], ["Ga", 0.8333, 0.6667, 0.4859], ["Ga", 0.8333, 0.1667, 0.4859], ["N", 0.1667, 0.6667, 0.4723], ["N", 0.3333, 1.0, 0.4723], ["N", 0.1667, 0.1667, 0.4723], ["N", 0.3333, 0.5, 0.4723], ["N", 0.5, 0.8333, 0.4723], ["N", 0.5, 0.3333, 0.4723], ["N", 0.6667, 0.6667, 0.4723], ["N", 0.8333, 1.0, 0.4723], ["N", 0.6667, 0.1667, 0.4723], ["N", 0.8333, 0.5, 0.4723], ["N", 0.0, 0.8333, 0.4723], ["N", 1.0, 0.3333, 0.4723], ["Ga", 0.1667, 0.6667, 0.4307], ["Ga", 0.3333, 1.0, 0.4307], ["Ga", 0.1667, 0.1667, 0.4307], ["Ga", 0.3333, 0.5, 0.4307], ["Ga", 0.5, 0.8333, 0.4307], ["Ga", 0.5, 0.3333, 0.4307], ["Ga", 0.6667, 0.6667, 0.4307], ["Ga", 0.8333, 1.0, 0.4307], ["Ga", 0.6667, 0.1667, 0.4307], ["Ga", 0.8333, 0.5, 0.4307], ["Ga", 0.0, 0.8333, 0.4307], ["Ga", 1.0, 0.3333, 0.4307], ["N", 0.0, 0.5, 0.4171], ["N", 0.1667, 0.8333, 0.4171], ["N", 0.0, 0.0, 0.4171], ["N", 0.1667, 0.3333, 0.4171], ["N", 0.3333, 0.6667, 0.4171], ["N", 0.3333, 0.1667, 0.4171], ["N", 0.5, 0.5, 0.4171], ["N", 0.6667, 0.8333, 0.4171], ["N", 0.5, 0.0, 0.4171], ["N", 0.6667, 0.3333, 0.4171], ["N", 0.8333, 0.6667, 0.4171], ["N", 0.8333, 0.1667, 0.4171], ["Ga", 0.0, 0.5, 0.3755], ["Ga", 0.1667, 0.8333, 0.3755], ["Ga", 0.0, 0.0, 0.3755], ["Ga", 0.1667, 0.3333, 0.3755], ["Ga", 0.3333, 0.6667, 0.3755], ["Ga", 0.3333, 0.1667, 0.3755], ["Ga", 0.5, 0.5, 0.3755], ["Ga", 0.6667, 0.8333, 0.3755], ["Ga", 0.5, 0.0, 0.3755], ["Ga", 0.6667, 0.3333, 0.3755], ["Ga", 0.8333, 0.6667, 0.3755], ["Ga", 0.8333, 0.1667, 0.3755], ["N", 0.1667, 0.6667, 0.3619], ["N", 0.3333, 1.0, 0.3619], ["N", 0.1667, 0.1667, 0.3619], ["N", 0.3333, 0.5, 0.3619], ["N", 0.5, 0.8333, 0.3619], ["N", 0.5, 0.3333, 0.3619], ["N", 0.6667, 0.6667, 0.3619], ["N", 0.8333, 1.0, 0.3619], ["N", 0.6667, 0.1667, 0.3619], ["N", 0.8333, 0.5, 0.3619], ["N", 0.0, 0.8333, 0.3619], ["N", 1.0, 0.3333, 0.3619], ["H", 0.3333, 1.0, 0.3402], ["H", 0.1667, 0.1667, 0.3402], ["H", 0.3333, 0.5, 0.3402], ["H", 0.5, 0.8333, 0.3402], ["H", 0.6667, 0.6667, 0.3402], ["H", 0.6667, 0.1667, 0.3402], ["H", 0.8333, 0.5, 0.3402], ["H", 0.0, 0.8333, 0.3402], ["H", 1.0, 0.3333, 0.3402], ["Ga", 0.0015, 0.4994, 0.0011], ["Ga", 0.1667, 0.8307, 0.0001], ["Ga", 0.9916, 0.9958, 0.9983], ["Ga", 0.1634, 0.326, 0.0025], ["Ga", 0.3258, 0.6585, 0.0051], ["Ga", 0.3303, 0.1616, 0.9994], ["Ga", 0.4962, 0.5002, 0.0001], ["Ga", 0.6545, 0.8283, 0.997], ["Ga", 0.4972, 0.0021, 0.9985], ["Ga", 0.6787, 0.3471, 0.999], ["Ga", 0.8279, 0.6752, 0.9977], ["Ga", 0.8321, 0.1648, 0.0069], ["N", 0.1614, 0.6639, 0.0155], ["N", 0.3324, 0.9979, 0.0139], ["N", 0.161, 0.1578, 0.0133], ["N", 0.3292, 0.492, 0.0161], ["N", 0.4939, 0.834, 0.0133], ["N", 0.503, 0.3332, 0.0115], ["N", 0.6603, 0.6664, 0.0137], ["N", 0.8266, 0.9949, 0.0136], ["N", 0.6668, 0.1722, 0.0121], ["N", 0.8372, 0.511, 0.0128], ["N", 0.9993, 0.8344, 0.0123], ["N", 0.9991, 0.3304, 0.0152], ["Ga", 0.1656, 0.6668, 0.0562], ["Ga", 0.3331, 0.9994, 0.0551], ["Ga", 0.1658, 0.1644, 0.055], ["Ga", 0.3337, 0.4987, 0.0566], ["Ga", 0.5008, 0.8344, 0.0549], ["Ga", 0.5003, 0.3335, 0.0544], ["Ga", 0.666, 0.6667, 0.0547], ["Ga", 0.8327, 0.9971, 0.0556], ["Ga", 0.6647, 0.1673, 0.0555], ["Ga", 0.8338, 0.5025, 0.0548], ["Ga", 0.9998, 0.8332, 0.0544], ["Ga", 0.0014, 0.3344, 0.0566], ["N", 0.0, 0.5, 0.0688], ["N", 0.1667, 0.8333, 0.0688], ["N", 0.0, 0.0, 0.0688], ["N", 0.1667, 0.3333, 0.0688], ["N", 0.3333, 0.6667, 0.0688], ["N", 0.3333, 0.1667, 0.0688], ["N", 0.5, 0.5, 0.0688], ["N", 0.6667, 0.8333, 0.0688], ["N", 0.5, 0.0, 0.0688], ["N", 0.6667, 0.3333, 0.0688], ["N", 0.8333, 0.6667, 0.0688], ["N", 0.8333, 0.1667, 0.0688], ["Ga", 0.0, 0.5, 0.1104], ["Ga", 0.1667, 0.8333, 0.1104], ["Ga", 0.0, 0.0, 0.1104], ["Ga", 0.1667, 0.3333, 0.1104], ["Ga", 0.3333, 0.6667, 0.1104], ["Ga", 0.3333, 0.1667, 0.1104], ["Ga", 0.5, 0.5, 0.1104], ["Ga", 0.6667, 0.8333, 0.1104], ["Ga", 0.5, 0.0, 0.1104], ["Ga", 0.6667, 0.3333, 0.1104], ["Ga", 0.8333, 0.6667, 0.1104], ["Ga", 0.8333, 0.1667, 0.1104], ["N", 0.1667, 0.6667, 0.124], ["N", 0.3333, 1.0, 0.124], ["N", 0.1667, 0.1667, 0.124], ["N", 0.3333, 0.5, 0.124], ["N", 0.5, 0.8333, 0.124], ["N", 0.5, 0.3333, 0.124], ["N", 0.6667, 0.6667, 0.124], ["N", 0.8333, 1.0, 0.124], ["N", 0.6667, 0.1667, 0.124], ["N", 0.8333, 0.5, 0.124], ["N", 0.0, 0.8333, 0.124], ["N", 1.0, 0.3333, 0.124], ["Ga", 0.1667, 0.6667, 0.1656], ["Ga", 0.3333, 1.0, 0.1656], ["Ga", 0.1667, 0.1667, 0.1656], ["Ga", 0.3333, 0.5, 0.1656], ["Ga", 0.5, 0.8333, 0.1656], ["Ga", 0.5, 0.3333, 0.1656], ["Ga", 0.6667, 0.6667, 0.1656], ["Ga", 0.8333, 1.0, 0.1656], ["Ga", 0.6667, 0.1667, 0.1656], ["Ga", 0.8333, 0.5, 0.1656], ["Ga", 0.0, 0.8333, 0.1656], ["Ga", 1.0, 0.3333, 0.1656], ["N", 0.0, 0.5, 0.1792], ["N", 0.1667, 0.8333, 0.1792], ["N", 0.0, 0.0, 0.1792], ["N", 0.1667, 0.3333, 0.1792], ["N", 0.3333, 0.6667, 0.1792], ["N", 0.3333, 0.1667, 0.1792], ["N", 0.5, 0.5, 0.1792], ["N", 0.6667, 0.8333, 0.1792], ["N", 0.5, 0.0, 0.1792], ["N", 0.6667, 0.3333, 0.1792], ["N", 0.8333, 0.6667, 0.1792], ["N", 0.8333, 0.1667, 0.1792], ["Ga", 0.0, 0.5, 0.2208], ["Ga", 0.1667, 0.8333, 0.2208], ["Ga", 0.0, 0.0, 0.2208], ["Ga", 0.1667, 0.3333, 0.2208], ["Ga", 0.3333, 0.6667, 0.2208], ["Ga", 0.3333, 0.1667, 0.2208], ["Ga", 0.5, 0.5, 0.2208], ["Ga", 0.6667, 0.8333, 0.2208], ["Ga", 0.5, 0.0, 0.2208], ["Ga", 0.6667, 0.3333, 0.2208], ["Ga", 0.8333, 0.6667, 0.2208], ["Ga", 0.8333, 0.1667, 0.2208], ["N", 0.1667, 0.6667, 0.2344], ["N", 0.3333, 1.0, 0.2344], ["N", 0.1667, 0.1667, 0.2344], ["N", 0.3333, 0.5, 0.2344], ["N", 0.5, 0.8333, 0.2344], ["N", 0.5, 0.3333, 0.2344], ["N", 0.6667, 0.6667, 0.2344], ["N", 0.8333, 1.0, 0.2344], ["N", 0.6667, 0.1667, 0.2344], ["N", 0.8333, 0.5, 0.2344], ["N", 0.0, 0.8333, 0.2344], ["N", 1.0, 0.3333, 0.2344], ["H", 0.3333, 1.0, 0.2561], ["H", 0.1667, 0.1667, 0.2561], ["H", 0.3333, 0.5, 0.2561], ["H", 0.5, 0.8333, 0.2561], ["H", 0.6667, 0.6667, 0.2561], ["H", 0.6667, 0.1667, 0.2561], ["H", 0.8333, 0.5, 0.2561], ["H", 0.0, 0.8333, 0.2561], ["H", 1.0, 0.3333, 0.2561], ["O", 0.6593, 0.6017, 0.7656], ["Y", 0.3271, 0.2942, 0.6725], ["O", 0.0351, 0.7828, 0.8464], ["O", 0.6729, 0.8541, 0.6878], ["Y", 0.9837, 0.6074, 0.6728], ["Si", 0.4478, 0.7716, 0.8712], ["Y", 0.154, 0.8529, 0.7968], ["O", 0.2147, 0.7388, 0.9105], ["Y", 0.8024, 0.3012, 0.8627], ["O", 0.7084, 0.0752, 0.8569], ["N", 0.1498, 0.3345, 0.6392], ["Y", 0.2658, 0.1674, 0.7495], ["O", 0.9554, 0.8658, 0.797], ["Y", 0.8106, 0.8275, 0.7594], ["O", 0.6919, 0.238, 0.7385], ["O", 0.306, 0.9915, 0.8277], ["Y", 0.8533, 0.8692, 0.6687], ["Si", 0.0135, 0.1254, 0.7108], ["Si", 0.9545, 0.6187, 0.8364], ["Y", 0.5221, 0.0062, 0.8258], ["O", 0.9523, 0.1291, 0.6786], ["N", 0.6478, 0.8358, 0.9574], ["O", 0.7228, 0.382, 0.9571], ["N", 0.3055, 0.5068, 0.9173], ["N", 0.3786, 0.4129, 0.7547], ["O", 0.2308, 0.3079, 0.8451], ["O", 0.5441, 0.6327, 0.717], ["O", 0.3018, 0.6162, 0.9668], ["Y", 0.5021, 0.8185, 0.6577], ["Si", 0.9991, 0.0278, 0.8051], ["O", 0.3644, 0.8122, 0.8007], ["O", 0.0102, 0.4402, 0.7641], ["O", 0.3353, 0.1375, 0.6376], ["O", 0.2965, 0.4424, 0.7001], ["O", 0.1878, 0.8555, 0.6363], ["N", 0.9802, 0.0596, 0.8396], ["O", 0.6412, 0.1084, 0.7868], ["Si", 0.4706, 0.2991, 0.8857], ["O", 0.0814, 0.1421, 0.8915], ["O", 0.4156, 0.8981, 0.8681], ["N", 0.4145, 0.0982, 0.7597], ["O", 0.2924, 0.6773, 0.7526], ["O", 0.1274, 0.9119, 0.917], ["O", 0.9012, 0.05, 0.7822], ["Si", 0.1667, 0.5, 0.6466], ["O", 0.6015, 0.2729, 0.8927], ["Y", 0.738, 0.4637, 0.7276], ["Si", 0.0774, 0.2061, 0.8603], ["Si", 0.4251, 0.4694, 0.721], ["O", 0.5071, 0.4512, 0.8721], ["O", 0.9851, 0.448, 0.9641], ["O", 0.5831, 0.2569, 0.8311], ["O", 0.9991, 0.0412, 0.6344], ["O", 0.9973, 0.8114, 0.6878], ["Y", 0.8584, 0.2122, 0.7676], ["O", 0.457, 0.499, 0.9614], ["O", 0.5204, 0.7777, 0.9016], ["O", 0.3441, 0.9944, 0.6836], ["Y", 0.7831, 0.9366, 0.8687], ["Y", 0.4328, 0.8078, 0.9405], ["O", 0.1738, 0.1562, 0.7049], ["O", 0.1341, 0.7224, 0.7134], ["O", 0.2105, 0.5256, 0.8023], ["O", 0.694, 0.3788, 0.6352], ["Si", 0.3003, 0.4785, 0.9518], ["O", 0.4433, 0.8038, 0.7034], ["O", 0.3199, 0.6279, 0.6342], ["Si", 0.5035, 0.5167, 0.7782], ["Y", 0.2221, 0.9113, 0.8723], ["Si", 0.0379, 0.7943, 0.7208], ["Y", 0.3416, 0.2023, 0.8258], ["O", 0.6628, 0.3575, 0.7797], ["O", 0.96, 0.6262, 0.9323], ["O", 0.0128, 0.2432, 0.7305], ["O", 0.15, 0.543, 0.6776], ["O", 0.1465, 0.92, 0.7422], ["O", 0.7355, 0.5363, 0.6812], ["Y", 0.3978, 0.5259, 0.837], ["Y", 0.1596, 0.1266, 0.9314], ["O", 0.8845, 0.3769, 0.9122], ["O", 0.9706, 0.5312, 0.8625], ["O", 0.9212, 0.3348, 0.8123], ["O", 0.8165, 0.6589, 0.6352], ["O", 0.5067, 0.0177, 0.9589], ["Y", 0.1205, 0.5045, 0.8928], ["Si", 0.1138, 0.7703, 0.9315], ["O", 0.6773, 0.8353, 0.6343], ["O", 0.7971, 0.8405, 0.911], ["O", 0.1897, 0.8077, 0.9623], ["O", 0.4627, 0.979, 0.6356], ["Si", 0.0396, 0.4796, 0.7978], ["O", 0.0109, 0.3056, 0.8679], ["Y", 0.3431, 0.9023, 0.727], ["O", 0.528, 0.4852, 0.6392], ["Si", 0.3276, 0.9907, 0.65], ["O", 0.6428, 0.8715, 0.7453], ["O", 0.4623, 0.6355, 0.7915], ["O", 0.3072, 0.624, 0.8643], ["Si", 0.9898, 0.1797, 0.6459], ["O", 0.4192, 0.3099, 0.9179], ["O", 0.3289, 0.1453, 0.961], ["Si", 0.6841, 0.5086, 0.6488], ["Y", 0.5261, 0.5688, 0.9144], ["O", 0.1669, 0.1119, 0.7937], ["O", 0.1797, 0.3241, 0.963], ["O", 0.3441, 0.1557, 0.8721], ["Si", 0.643, 0.403, 0.8124], ["O", 0.0378, 0.5129, 0.6316], ["O", 0.9145, 0.4705, 0.7079], ["O", 0.9546, 0.9889, 0.9582], ["O", 0.8934, 0.6969, 0.7374], ["Si", 0.7998, 0.8459, 0.9456], ["Si", 0.3327, 0.6693, 0.7852], ["Si", 0.5759, 0.7938, 0.7165], ["O", 0.8583, 0.1826, 0.6326], ["Si", 0.5869, 0.1902, 0.7658], ["O", 0.4813, 0.368, 0.7069], ["Si", 0.8844, 0.4577, 0.9405], ["Y", 0.5283, 0.2077, 0.9382], ["N", 0.036, 0.6255, 0.8057], ["Y", 0.1236, 0.4979, 0.7238], ["O", 0.9183, 0.9641, 0.7198], ["O", 0.5655, 0.7753, 0.8489], ["O", 0.8086, 0.7141, 0.9603], ["O", 0.7801, 0.5257, 0.829], ["N", 0.5028, 0.43, 0.809]]}, "structure_after_r2scan": {"lattice_angstrom": [[9.567, 5.524, 0.0], [-9.567, 5.524, 0.0], [0.0, 0.0, 47.053]], "sites_fractional": [["Ga", 0.003, 0.5001, 0.5938], ["Ga", 0.1702, 0.8345, 0.597], ["Ga", 0.0017, 0.0044, 0.5958], ["Ga", 0.169, 0.3338, 0.5968], ["Ga", 0.3341, 0.6638, 0.5945], ["Ga", 0.3362, 0.1642, 0.5972], ["Ga", 0.5056, 0.4998, 0.5986], ["Ga", 0.6724, 0.8342, 0.5963], ["Ga", 0.4991, 0.9998, 0.5959], ["Ga", 0.6718, 0.3374, 0.5974], ["Ga", 0.8353, 0.6681, 0.5955], ["Ga", 0.8356, 0.1683, 0.5948], ["N", 0.1709, 0.6705, 0.5818], ["N", 0.3344, 0.0004, 0.582], ["N", 0.1721, 0.1689, 0.5833], ["N", 0.3384, 0.4974, 0.5833], ["N", 0.5018, 0.8333, 0.5832], ["N", 0.5013, 0.3321, 0.5838], ["N", 0.6668, 0.6647, 0.5825], ["N", 0.8352, 0.0009, 0.5815], ["N", 0.6668, 0.168, 0.5837], ["N", 0.8375, 0.5025, 0.582], ["N", 0.0031, 0.8366, 0.5838], ["N", 0.0045, 0.3342, 0.5812], ["Ga", 0.1674, 0.6679, 0.5408], ["Ga", 0.3332, 0.0002, 0.541], ["Ga", 0.1679, 0.1674, 0.5415], ["Ga", 0.3344, 0.4988, 0.5415], ["Ga", 0.5006, 0.8336, 0.5414], ["Ga", 0.5, 0.3333, 0.542], ["Ga", 0.6659, 0.6659, 0.5413], ["Ga", 0.8334, 0.9998, 0.5408], ["Ga", 0.6666, 0.1673, 0.5415], ["Ga", 0.8336, 0.5002, 0.5409], ["Ga", 0.0005, 0.8338, 0.5416], ["Ga", 0.001, 0.3334, 0.5405], ["N", 0.0, 0.5, 0.5275], ["N", 0.1667, 0.8333, 0.5275], ["N", 0.0, 0.0, 0.5275], ["N", 0.1667, 0.3333, 0.5275], ["N", 0.3333, 0.6667, 0.5275], ["N", 0.3333, 0.1667, 0.5275], ["N", 0.5, 0.5, 0.5275], ["N", 0.6667, 0.8333, 0.5275], ["N", 0.5, 0.0, 0.5275], ["N", 0.6667, 0.3333, 0.5275], ["N", 0.8333, 0.6667, 0.5275], ["N", 0.8333, 0.1667, 0.5275], ["Ga", 0.0, 0.5, 0.4859], ["Ga", 0.1667, 0.8333, 0.4859], ["Ga", 0.0, 0.0, 0.4859], ["Ga", 0.1667, 0.3333, 0.4859], ["Ga", 0.3333, 0.6667, 0.4859], ["Ga", 0.3333, 0.1667, 0.4859], ["Ga", 0.5, 0.5, 0.4859], ["Ga", 0.6667, 0.8333, 0.4859], ["Ga", 0.5, 0.0, 0.4859], ["Ga", 0.6667, 0.3333, 0.4859], ["Ga", 0.8333, 0.6667, 0.4859], ["Ga", 0.8333, 0.1667, 0.4859], ["N", 0.1667, 0.6667, 0.4723], ["N", 0.3333, 1.0, 0.4723], ["N", 0.1667, 0.1667, 0.4723], ["N", 0.3333, 0.5, 0.4723], ["N", 0.5, 0.8333, 0.4723], ["N", 0.5, 0.3333, 0.4723], ["N", 0.6667, 0.6667, 0.4723], ["N", 0.8333, 1.0, 0.4723], ["N", 0.6667, 0.1667, 0.4723], ["N", 0.8333, 0.5, 0.4723], ["N", 0.0, 0.8333, 0.4723], ["N", 1.0, 0.3333, 0.4723], ["Ga", 0.1667, 0.6667, 0.4307], ["Ga", 0.3333, 1.0, 0.4307], ["Ga", 0.1667, 0.1667, 0.4307], ["Ga", 0.3333, 0.5, 0.4307], ["Ga", 0.5, 0.8333, 0.4307], ["Ga", 0.5, 0.3333, 0.4307], ["Ga", 0.6667, 0.6667, 0.4307], ["Ga", 0.8333, 1.0, 0.4307], ["Ga", 0.6667, 0.1667, 0.4307], ["Ga", 0.8333, 0.5, 0.4307], ["Ga", 0.0, 0.8333, 0.4307], ["Ga", 1.0, 0.3333, 0.4307], ["N", 0.0, 0.5, 0.4171], ["N", 0.1667, 0.8333, 0.4171], ["N", 0.0, 0.0, 0.4171], ["N", 0.1667, 0.3333, 0.4171], ["N", 0.3333, 0.6667, 0.4171], ["N", 0.3333, 0.1667, 0.4171], ["N", 0.5, 0.5, 0.4171], ["N", 0.6667, 0.8333, 0.4171], ["N", 0.5, 0.0, 0.4171], ["N", 0.6667, 0.3333, 0.4171], ["N", 0.8333, 0.6667, 0.4171], ["N", 0.8333, 0.1667, 0.4171], ["Ga", 0.0, 0.5, 0.3755], ["Ga", 0.1667, 0.8333, 0.3755], ["Ga", 0.0, 0.0, 0.3755], ["Ga", 0.1667, 0.3333, 0.3755], ["Ga", 0.3333, 0.6667, 0.3755], ["Ga", 0.3333, 0.1667, 0.3755], ["Ga", 0.5, 0.5, 0.3755], ["Ga", 0.6667, 0.8333, 0.3755], ["Ga", 0.5, 0.0, 0.3755], ["Ga", 0.6667, 0.3333, 0.3755], ["Ga", 0.8333, 0.6667, 0.3755], ["Ga", 0.8333, 0.1667, 0.3755], ["N", 0.1667, 0.6667, 0.3619], ["N", 0.3333, 1.0, 0.3619], ["N", 0.1667, 0.1667, 0.3619], ["N", 0.3333, 0.5, 0.3619], ["N", 0.5, 0.8333, 0.3619], ["N", 0.5, 0.3333, 0.3619], ["N", 0.6667, 0.6667, 0.3619], ["N", 0.8333, 1.0, 0.3619], ["N", 0.6667, 0.1667, 0.3619], ["N", 0.8333, 0.5, 0.3619], ["N", 0.0, 0.8333, 0.3619], ["N", 1.0, 0.3333, 0.3619], ["H", 0.3333, 1.0, 0.3402], ["H", 0.1667, 0.1667, 0.3402], ["H", 0.3333, 0.5, 0.3402], ["H", 0.5, 0.8333, 0.3402], ["H", 0.6667, 0.6667, 0.3402], ["H", 0.6667, 0.1667, 0.3402], ["H", 0.8333, 0.5, 0.3402], ["H", 0.0, 0.8333, 0.3402], ["H", 1.0, 0.3333, 0.3402], ["Ga", 0.0011, 0.5005, 0.0007], ["Ga", 0.1653, 0.8311, 0.0], ["Ga", 0.9906, 0.996, 0.9978], ["Ga", 0.1642, 0.328, 0.0016], ["Ga", 0.3261, 0.6597, 0.005], ["Ga", 0.3296, 0.1615, 0.9993], ["Ga", 0.4968, 0.5013, 0.9997], ["Ga", 0.6534, 0.8285, 0.9966], ["Ga", 0.4956, 0.001, 0.9978], ["Ga", 0.6782, 0.3477, 0.9986], ["Ga", 0.8277, 0.6759, 0.9978], ["Ga", 0.832, 0.1657, 0.006], ["N", 0.1613, 0.6645, 0.0154], ["N", 0.3318, 0.9975, 0.014], ["N", 0.1602, 0.159, 0.013], ["N", 0.3297, 0.4927, 0.016], ["N", 0.494, 0.8348, 0.0134], ["N", 0.5028, 0.3338, 0.0116], ["N", 0.6602, 0.6669, 0.0138], ["N", 0.8263, 0.996, 0.0134], ["N", 0.6662, 0.1721, 0.0119], ["N", 0.8368, 0.5112, 0.0129], ["N", 0.9989, 0.8356, 0.0125], ["N", 0.9994, 0.3314, 0.0148], ["Ga", 0.1655, 0.6669, 0.056], ["Ga", 0.3331, 0.9992, 0.0548], ["Ga", 0.1655, 0.1646, 0.0546], ["Ga", 0.3337, 0.4987, 0.0563], ["Ga", 0.5008, 0.8347, 0.0547], ["Ga", 0.5004, 0.3338, 0.0541], ["Ga", 0.6658, 0.6667, 0.0546], ["Ga", 0.8326, 0.9974, 0.0551], ["Ga", 0.6646, 0.1673, 0.055], ["Ga", 0.8337, 0.5026, 0.0546], ["Ga", 0.9997, 0.8335, 0.0542], ["Ga", 0.0015, 0.3344, 0.0562], ["N", 0.0, 0.5, 0.0688], ["N", 0.1667, 0.8333, 0.0688], ["N", 0.0, 0.0, 0.0688], ["N", 0.1667, 0.3333, 0.0688], ["N", 0.3333, 0.6667, 0.0688], ["N", 0.3333, 0.1667, 0.0688], ["N", 0.5, 0.5, 0.0688], ["N", 0.6667, 0.8333, 0.0688], ["N", 0.5, 0.0, 0.0688], ["N", 0.6667, 0.3333, 0.0688], ["N", 0.8333, 0.6667, 0.0688], ["N", 0.8333, 0.1667, 0.0688], ["Ga", 0.0, 0.5, 0.1104], ["Ga", 0.1667, 0.8333, 0.1104], ["Ga", 0.0, 0.0, 0.1104], ["Ga", 0.1667, 0.3333, 0.1104], ["Ga", 0.3333, 0.6667, 0.1104], ["Ga", 0.3333, 0.1667, 0.1104], ["Ga", 0.5, 0.5, 0.1104], ["Ga", 0.6667, 0.8333, 0.1104], ["Ga", 0.5, 0.0, 0.1104], ["Ga", 0.6667, 0.3333, 0.1104], ["Ga", 0.8333, 0.6667, 0.1104], ["Ga", 0.8333, 0.1667, 0.1104], ["N", 0.1667, 0.6667, 0.124], ["N", 0.3333, 1.0, 0.124], ["N", 0.1667, 0.1667, 0.124], ["N", 0.3333, 0.5, 0.124], ["N", 0.5, 0.8333, 0.124], ["N", 0.5, 0.3333, 0.124], ["N", 0.6667, 0.6667, 0.124], ["N", 0.8333, 1.0, 0.124], ["N", 0.6667, 0.1667, 0.124], ["N", 0.8333, 0.5, 0.124], ["N", 0.0, 0.8333, 0.124], ["N", 1.0, 0.3333, 0.124], ["Ga", 0.1667, 0.6667, 0.1656], ["Ga", 0.3333, 1.0, 0.1656], ["Ga", 0.1667, 0.1667, 0.1656], ["Ga", 0.3333, 0.5, 0.1656], ["Ga", 0.5, 0.8333, 0.1656], ["Ga", 0.5, 0.3333, 0.1656], ["Ga", 0.6667, 0.6667, 0.1656], ["Ga", 0.8333, 1.0, 0.1656], ["Ga", 0.6667, 0.1667, 0.1656], ["Ga", 0.8333, 0.5, 0.1656], ["Ga", 0.0, 0.8333, 0.1656], ["Ga", 1.0, 0.3333, 0.1656], ["N", 0.0, 0.5, 0.1792], ["N", 0.1667, 0.8333, 0.1792], ["N", 0.0, 0.0, 0.1792], ["N", 0.1667, 0.3333, 0.1792], ["N", 0.3333, 0.6667, 0.1792], ["N", 0.3333, 0.1667, 0.1792], ["N", 0.5, 0.5, 0.1792], ["N", 0.6667, 0.8333, 0.1792], ["N", 0.5, 0.0, 0.1792], ["N", 0.6667, 0.3333, 0.1792], ["N", 0.8333, 0.6667, 0.1792], ["N", 0.8333, 0.1667, 0.1792], ["Ga", 0.0, 0.5, 0.2208], ["Ga", 0.1667, 0.8333, 0.2208], ["Ga", 0.0, 0.0, 0.2208], ["Ga", 0.1667, 0.3333, 0.2208], ["Ga", 0.3333, 0.6667, 0.2208], ["Ga", 0.3333, 0.1667, 0.2208], ["Ga", 0.5, 0.5, 0.2208], ["Ga", 0.6667, 0.8333, 0.2208], ["Ga", 0.5, 0.0, 0.2208], ["Ga", 0.6667, 0.3333, 0.2208], ["Ga", 0.8333, 0.6667, 0.2208], ["Ga", 0.8333, 0.1667, 0.2208], ["N", 0.1667, 0.6667, 0.2344], ["N", 0.3333, 1.0, 0.2344], ["N", 0.1667, 0.1667, 0.2344], ["N", 0.3333, 0.5, 0.2344], ["N", 0.5, 0.8333, 0.2344], ["N", 0.5, 0.3333, 0.2344], ["N", 0.6667, 0.6667, 0.2344], ["N", 0.8333, 1.0, 0.2344], ["N", 0.6667, 0.1667, 0.2344], ["N", 0.8333, 0.5, 0.2344], ["N", 0.0, 0.8333, 0.2344], ["N", 1.0, 0.3333, 0.2344], ["H", 0.3333, 1.0, 0.2561], ["H", 0.1667, 0.1667, 0.2561], ["H", 0.3333, 0.5, 0.2561], ["H", 0.5, 0.8333, 0.2561], ["H", 0.6667, 0.6667, 0.2561], ["H", 0.6667, 0.1667, 0.2561], ["H", 0.8333, 0.5, 0.2561], ["H", 0.0, 0.8333, 0.2561], ["H", 1.0, 0.3333, 0.2561], ["O", 0.6604, 0.6015, 0.7665], ["Y", 0.3297, 0.2915, 0.6734], ["O", 0.0155, 0.7746, 0.8489], ["O", 0.6737, 0.8534, 0.6883], ["Y", 0.9864, 0.608, 0.6733], ["Si", 0.4425, 0.7729, 0.87], ["Y", 0.1484, 0.8497, 0.795], ["O", 0.2103, 0.7383, 0.9106], ["Y", 0.7989, 0.3023, 0.8623], ["O", 0.7003, 0.0744, 0.8571], ["N", 0.1517, 0.3356, 0.6391], ["Y", 0.266, 0.1682, 0.7502], ["O", 0.9542, 0.8658, 0.7971], ["Y", 0.8093, 0.826, 0.7596], ["O", 0.6957, 0.2394, 0.739], ["O", 0.2915, 0.9856, 0.8272], ["Y", 0.8548, 0.8693, 0.6694], ["Si", 0.0164, 0.1258, 0.7112], ["Si", 0.9491, 0.6151, 0.8374], ["Y", 0.5141, 0.007, 0.8252], ["O", 0.9579, 0.1344, 0.6791], ["N", 0.6459, 0.8344, 0.9572], ["O", 0.7188, 0.3811, 0.9572], ["N", 0.3165, 0.5245, 0.9174], ["N", 0.3811, 0.4118, 0.7547], ["O", 0.2253, 0.3077, 0.8453], ["O", 0.546, 0.6324, 0.7173], ["O", 0.3033, 0.6185, 0.9671], ["Y", 0.5025, 0.8193, 0.6586], ["Si", 0.9952, 0.0274, 0.8053], ["O", 0.362, 0.8135, 0.7993], ["O", 0.008, 0.4429, 0.7641], ["O", 0.3359, 0.1359, 0.6374], ["O", 0.2997, 0.4404, 0.6998], ["O", 0.1892, 0.8536, 0.6362], ["N", 0.9758, 0.0584, 0.8398], ["O", 0.6403, 0.1073, 0.787], ["Si", 0.4628, 0.2994, 0.8861], ["O", 0.0805, 0.1431, 0.8917], ["O", 0.4048, 0.8955, 0.8671], ["N", 0.4153, 0.0981, 0.7591], ["O", 0.2928, 0.6734, 0.752], ["O", 0.1208, 0.9098, 0.9168], ["O", 0.8952, 0.0463, 0.7824], ["Si", 0.1692, 0.501, 0.6468], ["O", 0.5971, 0.2787, 0.8931], ["Y", 0.7399, 0.4621, 0.7278], ["Si", 0.0718, 0.2041, 0.8604], ["Si", 0.4278, 0.4688, 0.7211], ["O", 0.5007, 0.4533, 0.8731], ["O", 0.9815, 0.449, 0.9639], ["O", 0.5711, 0.2465, 0.8307], ["O", 0.0009, 0.0418, 0.6346], ["O", 0.0007, 0.8134, 0.6878], ["Y", 0.8587, 0.2131, 0.7686], ["O", 0.4611, 0.502, 0.9611], ["O", 0.5241, 0.7875, 0.8999], ["O", 0.3453, 0.9918, 0.6834], ["Y", 0.7729, 0.9357, 0.8682], ["Y", 0.4265, 0.8033, 0.9387], ["O", 0.1758, 0.154, 0.7054], ["O", 0.1339, 0.722, 0.7137], ["O", 0.2085, 0.5289, 0.8023], ["O", 0.6947, 0.3806, 0.6352], ["Si", 0.3063, 0.4842, 0.9512], ["O", 0.444, 0.803, 0.7036], ["O", 0.3216, 0.6291, 0.6341], ["Si", 0.5039, 0.5156, 0.7786], ["Y", 0.209, 0.9073, 0.8713], ["Si", 0.0386, 0.7947, 0.721], ["Y", 0.3328, 0.199, 0.826], ["O", 0.6606, 0.3546, 0.7802], ["O", 0.9533, 0.6238, 0.9314], ["O", 0.0174, 0.2429, 0.7315], ["O", 0.1549, 0.5452, 0.6778], ["O", 0.146, 0.9178, 0.743], ["O", 0.7383, 0.5406, 0.6811], ["Y", 0.3908, 0.5244, 0.8366], ["Y", 0.1608, 0.1266, 0.9308], ["O", 0.878, 0.3724, 0.9124], ["O", 0.9739, 0.5295, 0.8627], ["O", 0.922, 0.3356, 0.8123], ["O", 0.8194, 0.661, 0.6349], ["O", 0.5011, 0.0135, 0.9585], ["Y", 0.1184, 0.503, 0.8928], ["Si", 0.1073, 0.7684, 0.9312], ["O", 0.6766, 0.836, 0.6346], ["O", 0.7866, 0.8276, 0.9109], ["O", 0.1791, 0.8035, 0.9624], ["O", 0.4635, 0.9786, 0.6353], ["Si", 0.0373, 0.4823, 0.7979], ["O", 0.0037, 0.3011, 0.8687], ["Y", 0.3441, 0.9009, 0.7277], ["O", 0.531, 0.489, 0.639], ["Si", 0.3284, 0.9895, 0.6499], ["O", 0.6414, 0.8702, 0.7457], ["O", 0.4598, 0.6331, 0.7915], ["O", 0.3029, 0.6232, 0.8642], ["Si", 0.9924, 0.1807, 0.6463], ["O", 0.4068, 0.3025, 0.9182], ["O", 0.327, 0.1426, 0.9614], ["Si", 0.6869, 0.5118, 0.6488], ["Y", 0.5373, 0.5841, 0.9135], ["O", 0.162, 0.1151, 0.7934], ["O", 0.1833, 0.3296, 0.9623], ["O", 0.3399, 0.1549, 0.872], ["Si", 0.636, 0.3952, 0.8128], ["O", 0.0395, 0.5132, 0.632], ["O", 0.9155, 0.4686, 0.7075], ["O", 0.9526, 0.988, 0.9579], ["O", 0.8931, 0.6964, 0.7371], ["Si", 0.7978, 0.8437, 0.9454], ["Si", 0.3323, 0.6691, 0.7848], ["Si", 0.5761, 0.7926, 0.7169], ["O", 0.8596, 0.1813, 0.633], ["Si", 0.5871, 0.1893, 0.7658], ["O", 0.4854, 0.3687, 0.7068], ["Si", 0.8801, 0.4564, 0.9401], ["Y", 0.5247, 0.2066, 0.9377], ["N", 0.0302, 0.6259, 0.8063], ["Y", 0.1234, 0.4951, 0.7241], ["O", 0.9194, 0.9641, 0.7197], ["O", 0.5588, 0.7767, 0.8474], ["O", 0.8086, 0.7139, 0.9607], ["O", 0.7737, 0.5079, 0.8312], ["N", 0.5, 0.4281, 0.8095]]}, "definitions": "The barrier for holes is the channel's valence edge less the insulator's, and that for electrons is the insulator's conduction edge less the channel's. By our own rule, the glass's valence edge passes over one filled level for every 20 anions, which in oxides usually puts it 0.2 to 0.7 eV under the highest, and with nitrogen can put it further. Its conduction edge passes over up to as many empty levels that are spread over fewer than ten atoms.", "run_times": ["r²SCAN and HSE06 on the channel's crystal (4 atoms): 11 s on 16 vCPUs (Intel Xeon).", "melt, quench and vibrations of the glass with PET-MAD, 6 runs (112 atoms): 2,660 to 3,033 s each on 4 vCPUs (AMD EPYC).", "r²SCAN relaxation of the glass in the DFT code, 6 runs (112 atoms): 192 to 630 s each on 16 vCPUs (AMD EPYC, Intel Xeon).", "levels of the glass in the DFT code, once with HSE06 and twice with dielectric-dependent PBE0, 6 runs (112 atoms): 183 to 418 s each on 16 vCPUs (AMD EPYC, Intel Xeon).", "melt and quench of the insulator on the channel with PET-MAD, 10 runs (294 atoms): 1,154 to 3,158 s each on 16 vCPUs (AMD EPYC, Intel Xeon).", "r²SCAN relaxation of the stack in the DFT code, 10 runs (384 atoms): 391 to 942 s each on 16 vCPUs (AMD EPYC, Intel Xeon)."]}